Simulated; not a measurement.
{"material": "amorphous Sr₀.₇Si₀.₃O₁.₃ on GaN", "family": "amorphous insulators on GaN and silicon carbide", "design": {"channel": "GaN", "host": "Sr", "guest": "Si", "share": 0.3, "nitrogen": 0}, "what": "one cell of amorphous Sr₀.₇Si₀.₃O₁.₃", "formula": "Sr32O60Si14", "method": "Quenched from the melt with the learned potential PET-MAD, which also gave the vibrations, and relaxed with its cell in r²SCAN (our DFT code). The gap with vibrations is from one snapshot, so its difference from the gap at rest is noisy. A gap is at Γ. It passes over one filled level for every 20 anions, and up to as many empty ones that are spread over fewer than ten atoms. Our DFT code is version 0.2.0, and VASP is version 6.6.1, in our patched build r10. PET-MAD gives forces in two ways, as the gradient of its energy and by a quicker direct prediction, which needn't agree with it. This cell was quenched with the gradient, and the glasses in the method's own check against measurements with the direct forces. The optical permittivity is from r²SCAN in VASP.", "check_against_measurements": {"summary": "Barriers for holes were compared with 18 photoemission values from three groups, mostly of simple oxides on GaN. A change of insulator within one group's values was 0.63 eV off, against 1.03 eV for predicting no change, but among the metal oxides alone it was hardly better than predicting no change. Barriers for electrons failed the same check (1.6 eV off, no better than no change), and oxynitrides, the interface's own dipole and the other properties are unchecked.", "properties": {"barrier for holes": {"bar": "missed, with an error in a change of 0.63 eV, where 0.5 was allowed and predicting no change gives 1.03", "least_change_taken_as_resolved": "0.65 eV"}}, "failed": {"barrier for electrons": "an error in a change of 1.63 eV, against a bar of 0.50 and 1.60 for predicting no change"}}, "known_limit": "Against 12 measured cases on GaN and SiC, ten of this method's conduction edges were within about 0.8 eV, as often high as low. MgO's was about 3 eV too low, and that of an oxide of Al and Ti 1.5 eV too high. So a change in the barrier for electrons between insulators was no better than predicting none.", "caveats": ["By our own rule, a cell is partly crystallised if its cations' strongest Bragg peak is over half a perfect crystal's. Glassy ones have 0.15 to 0.4 of it, and some lie between.", "The hybrid's gaps of these glasses can miss those of real films by about 2 eV either way. Silica's is 9.9 eV against a measured 8.9 (Afanas'ev and Stesmans, 2000), and MgO's barriers on GaN are 2.3 eV for holes and 0.1 for electrons, against a measured 1.2 and 2.8 (Supardan and colleagues, 2019)."], "quench_ps": 13.8, "partly_crystallised": false, "density_g_cm3": 3.944, "optical_permittivity_zz": 2.841, "gap_ev": {"r2scan": 3.818, "hse06": 4.772, "dielectric_dependent_pbe0": 6.408, "dielectric_dependent_pbe0_with_vibrations": 6.111}, "cations": {"Si": {"anions_around": 4.0, "median_bond_angstrom": 1.635}, "Sr": {"anions_around": 6.281, "median_bond_angstrom": 2.561}}, "largest_force_left_ev_angstrom": 0.032, "structure_from_learned_potential": {"lattice_angstrom": [[12.106, 0.0, 0.0], [0.0, 12.106, 0.0], [0.0, 0.0, 12.106]], "sites_fractional": [["O", 0.3647, 0.6479, 0.7456], ["O", 0.3698, 0.778, 0.2289], ["O", 0.2573, 0.2977, 0.4609], ["Sr", 0.1667, 0.2014, 0.1575], ["O", 0.559, 0.1179, 0.2517], ["O", 0.0013, 0.6668, 0.977], ["Sr", 0.7862, 0.2144, 0.1863], ["Sr", 0.8734, 0.5408, 0.865], ["Sr", 0.2592, 0.7195, 0.3966], ["O", 0.7153, 0.2151, 0.3849], ["Sr", 0.662, 0.4134, 0.4374], ["O", 0.0634, 0.032, 0.0974], ["O", 0.0648, 0.4637, 0.0286], ["Sr", 0.1814, 0.8763, 0.1455], ["Sr", 0.7078, 0.1668, 0.5989], ["O", 0.9611, 0.8837, 0.6072], ["Si", 0.1051, 0.5959, 0.0222], ["Sr", 0.0909, 0.2107, 0.6121], ["O", 0.8646, 0.3762, 0.989], ["O", 0.9155, 0.5046, 0.3651], ["Si", 0.89, 0.9862, 0.6593], ["Si", 0.5889, 0.1675, 0.3726], ["Sr", 0.7925, 0.7313, 0.6588], ["Sr", 0.6089, 0.3393, 0.9096], ["O", 0.973, 0.6286, 0.717], ["O", 0.57, 0.9724, 0.8417], ["Sr", 0.9592, 0.9802, 0.4045], ["O", 0.8862, 0.035, 0.2278], ["O", 0.5102, 0.271, 0.4109], ["O", 0.4346, 0.4266, 0.8814], ["Si", 0.7289, 0.4428, 0.6813], ["O", 0.1416, 0.882, 0.3431], ["O", 0.202, 0.5929, 0.929], ["O", 0.9317, 0.0082, 0.7863], ["Sr", 0.8905, 0.2335, 0.85], ["O", 0.3661, 0.9004, 0.0448], ["Si", 0.9512, 0.4101, 0.0819], ["O", 0.493, 0.1666, 0.9053], ["O", 0.9005, 0.898, 0.0443], ["Si", 0.2181, 0.9922, 0.3763], ["O", 0.2666, 0.1453, 0.9889], ["O", 0.6736, 0.5594, 0.0536], ["O", 0.5824, 0.7946, 0.441], ["Sr", 0.833, 0.7206, 0.073], ["Sr", 0.1777, 0.9332, 0.6299], ["Si", 0.341, 0.7388, 0.6506], ["Si", 0.4372, 0.8048, 0.1124], ["O", 0.6963, 0.1586, 0.8185], ["O", 0.2534, 0.1137, 0.6988], ["O", 0.2654, 0.3775, 0.1817], ["Sr", 0.9977, 0.8024, 0.8287], ["O", 0.5187, 0.4986, 0.198], ["Sr", 0.3528, 0.0105, 0.8387], ["Sr", 0.7646, 0.9608, 0.8977], ["O", 0.1715, 0.896, 0.8443], ["O", 0.3061, 0.4293, 0.6295], ["Sr", 0.4762, 0.4895, 0.6952], ["Sr", 0.9454, 0.5117, 0.5591], ["O", 0.7784, 0.7443, 0.8671], ["O", 0.0806, 0.2534, 0.8087], ["O", 0.9055, 0.0967, 0.5832], ["O", 0.6388, 0.3382, 0.1031], ["Sr", 0.3895, 0.3999, 0.3263], ["Si", 0.5425, 0.6915, 0.5173], ["O", 0.5913, 0.7043, 0.6416], ["O", 0.4443, 0.6984, 0.0288], ["O", 0.9087, 0.5244, 0.1492], ["O", 0.5682, 0.0691, 0.4658], ["Sr", 0.0974, 0.0739, 0.8996], ["O", 0.3189, 0.9514, 0.4576], ["Si", 0.6365, 0.4644, 0.1424], ["Sr", 0.5996, 0.6792, 0.2685], ["O", 0.5475, 0.5767, 0.4498], ["Sr", 0.1104, 0.4716, 0.263], ["O", 0.8018, 0.6738, 0.2659], ["O", 0.1045, 0.4109, 0.5719], ["O", 0.27, 0.0438, 0.2621], ["Sr", 0.3023, 0.7604, 0.8978], ["Sr", 0.5593, 0.9222, 0.6266], ["O", 0.2377, 0.5133, 0.4257], ["O", 0.7534, 0.5329, 0.5843], ["Sr", 0.3606, 0.5045, 0.0511], ["O", 0.9842, 0.3183, 0.1717], ["Sr", 0.597, 0.662, 0.8911], ["O", 0.1524, 0.6377, 0.1405], ["O", 0.8449, 0.383, 0.7133], ["O", 0.3724, 0.8594, 0.6992], ["O", 0.7591, 0.9493, 0.6632], ["O", 0.5205, 0.1163, 0.6911], ["Sr", 0.4331, 0.0988, 0.0894], ["Si", 0.5723, 0.1052, 0.8151], ["Sr", 0.4845, 0.9381, 0.3303], ["Si", 0.2286, 0.4136, 0.52], ["O", 0.6784, 0.503, 0.792], ["Si", 0.9289, 0.0174, 0.1014], ["O", 0.4071, 0.7117, 0.5349], ["Sr", 0.2838, 0.2789, 0.8402], ["O", 0.2127, 0.7309, 0.612], ["O", 0.7267, 0.4712, 0.2518], ["O", 0.8685, 0.1096, 0.0211], ["Sr", 0.1683, 0.5555, 0.728], ["Si", 0.8412, 0.5476, 0.2658], ["O", 0.1343, 0.0674, 0.451], ["Sr", 0.3804, 0.1578, 0.5439], ["O", 0.6363, 0.3571, 0.6348], ["O", 0.5584, 0.8459, 0.1525]]}, "structure_after_r2scan": {"lattice_angstrom": [[12.363, -0.351, 0.071], [-0.351, 12.158, 0.099], [0.071, 0.099, 11.655]], "sites_fractional": [["O", 0.3566, 0.659, 0.7315], ["O", 0.4042, 0.7607, 0.239], ["O", 0.3205, 0.3451, 0.5327], ["Sr", 0.1667, 0.2139, 0.1584], ["O", 0.5782, 0.1094, 0.2465], ["O", 0.0133, 0.6627, 0.9767], ["Sr", 0.7806, 0.2131, 0.1841], ["Sr", 0.8534, 0.544, 0.874], ["Sr", 0.2559, 0.7225, 0.3745], ["O", 0.7099, 0.2274, 0.3904], ["Sr", 0.6499, 0.416, 0.4278], ["O", 0.0566, 0.0443, 0.1112], ["O", 0.0886, 0.4729, 0.0474], ["Sr", 0.1772, 0.8931, 0.1197], ["Sr", 0.7127, 0.169, 0.6023], ["O", 0.9601, 0.8831, 0.5988], ["Si", 0.1155, 0.6106, 0.0415], ["Sr", 0.0831, 0.1964, 0.5983], ["O", 0.8908, 0.3825, 0.9863], ["O", 0.9115, 0.4859, 0.3787], ["Si", 0.8869, 0.9799, 0.6517], ["Si", 0.5901, 0.1669, 0.3706], ["Sr", 0.7971, 0.7212, 0.6318], ["Sr", 0.5744, 0.3236, 0.8799], ["O", 0.9584, 0.6221, 0.7112], ["O", 0.5732, 0.9441, 0.8425], ["Sr", 0.9705, 0.9756, 0.3947], ["O", 0.8709, 0.028, 0.2329], ["O", 0.5023, 0.2605, 0.3907], ["O", 0.4111, 0.418, 0.8679], ["Si", 0.7083, 0.4381, 0.6775], ["O", 0.1518, 0.8892, 0.3306], ["O", 0.22, 0.6206, 0.955], ["O", 0.9287, 0.001, 0.7827], ["Sr", 0.8749, 0.2338, 0.8557], ["O", 0.3792, 0.9001, 0.0607], ["Si", 0.9699, 0.4138, 0.0879], ["O", 0.5044, 0.1336, 0.9264], ["O", 0.9114, 0.8972, 0.0451], ["Si", 0.2273, 0.0014, 0.3632], ["O", 0.2561, 0.1586, 0.9802], ["O", 0.6916, 0.5646, 0.0533], ["O", 0.6115, 0.7823, 0.4393], ["Sr", 0.8488, 0.7149, 0.0856], ["Sr", 0.1798, 0.9376, 0.6212], ["Si", 0.3398, 0.7545, 0.6364], ["Si", 0.4557, 0.8042, 0.1136], ["O", 0.696, 0.1363, 0.8206], ["O", 0.2407, 0.1202, 0.6971], ["O", 0.2688, 0.3873, 0.1998], ["Sr", 0.9864, 0.8082, 0.8348], ["O", 0.54, 0.4837, 0.1996], ["Sr", 0.3401, 0.0354, 0.842], ["Sr", 0.7633, 0.9489, 0.904], ["O", 0.17, 0.8957, 0.8676], ["O", 0.209, 0.4576, 0.668], ["Sr", 0.4337, 0.4865, 0.6732], ["Sr", 0.9454, 0.4679, 0.5781], ["O", 0.7894, 0.7427, 0.8703], ["O", 0.0552, 0.2463, 0.7942], ["O", 0.9034, 0.0908, 0.5707], ["O", 0.6438, 0.3383, 0.0695], ["Sr", 0.3961, 0.4177, 0.3424], ["Si", 0.544, 0.691, 0.5186], ["O", 0.5872, 0.6962, 0.6497], ["O", 0.4574, 0.7012, 0.0235], ["O", 0.9244, 0.5235, 0.1564], ["O", 0.5703, 0.0705, 0.4718], ["Sr", 0.0839, 0.0762, 0.8981], ["O", 0.3269, 0.9691, 0.4454], ["Si", 0.651, 0.4557, 0.1301], ["Sr", 0.6041, 0.6729, 0.2576], ["O", 0.5273, 0.5715, 0.4599], ["Sr", 0.1077, 0.465, 0.2911], ["O", 0.7999, 0.6485, 0.2786], ["O", 0.1023, 0.3693, 0.4922], ["O", 0.2716, 0.0607, 0.2443], ["Sr", 0.3286, 0.7807, 0.8938], ["Sr", 0.562, 0.9155, 0.6307], ["O", 0.2464, 0.5264, 0.4401], ["O", 0.7525, 0.5228, 0.5761], ["Sr", 0.3622, 0.5049, 0.0487], ["O", 0.9907, 0.3172, 0.1786], ["Sr", 0.6047, 0.6676, 0.8794], ["O", 0.1437, 0.6587, 0.1675], ["O", 0.8098, 0.3606, 0.7067], ["O", 0.3647, 0.8736, 0.6954], ["O", 0.7595, 0.9366, 0.6565], ["O", 0.5151, 0.102, 0.7048], ["Sr", 0.4256, 0.1136, 0.1112], ["Si", 0.5744, 0.0776, 0.8269], ["Sr", 0.5085, 0.9252, 0.3356], ["Si", 0.2184, 0.4255, 0.5334], ["O", 0.6715, 0.5002, 0.7933], ["Si", 0.9256, 0.0178, 0.1071], ["O", 0.4201, 0.7437, 0.5232], ["Sr", 0.2412, 0.3012, 0.8239], ["O", 0.2162, 0.7453, 0.5914], ["O", 0.7429, 0.4401, 0.2378], ["O", 0.8688, 0.1046, 0.0204], ["Sr", 0.1491, 0.6117, 0.7532], ["Si", 0.8462, 0.5283, 0.272], ["O", 0.145, 0.0731, 0.4407], ["Sr", 0.391, 0.1569, 0.548], ["O", 0.606, 0.3586, 0.6351], ["O", 0.5788, 0.8459, 0.1453]]}, "run_times": ["r²SCAN and HSE06 on the channel's crystal in our DFT code (4 atoms): 11 s on 16 vCPUs (Intel Xeon).", "melt and quench of the insulator on the channel with PET-MAD, 10 runs (292 atoms): 533 to 1,577 s each on 16 vCPUs (AMD EPYC, Intel Xeon).", "r²SCAN relaxation of the stack in our DFT code, 10 runs (382 atoms): 424 to 1,508 s each on 16 vCPUs (AMD EPYC, Intel Xeon).", "melt, quench and vibrations of the glass with PET-MAD, on its energy's gradient, 6 runs (106 atoms): 2,519 to 3,505 s each on 4 vCPUs (AMD EPYC).", "r²SCAN relaxation of the glass in our DFT code, 6 runs (106 atoms): 272 to 932 s each on 16 vCPUs (AMD EPYC, Intel Xeon).", "levels of the glass in our DFT code, once with HSE06 and twice with dielectric-dependent PBE0, 6 runs (106 atoms): 210 to 1,200 s each on 16 vCPUs (AMD EPYC, Intel Xeon)."]}